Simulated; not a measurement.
{"formula": "La7Ru2Ag2", "space_group": "Cmmm", "property": "orbital make-up of the electronic states", "method": {"name": "r²SCAN, with Löwdin's projections of the states", "program": "our DFT code", "known_error": "In our tests on 61 crystals, our DFT code and VASP agreed within 0.05 eV on a centre and 1 point on a share nine times in ten, but another choice of orbitals often changes a share by 10 to 60% of itself, and typically moves a centre by 0.1 eV, or by 0.3 for an early metal's d and 0.7 for a metal's p."}, "notes": ["Our DFT code projects the states on free atoms' orbitals, made orthogonal by Löwdin's method, and our own script averages over energy, so counts and shares are approximate.", "A shell's centre is the mean energy of the middle 80% of its filled states, over all its element's atoms, and its marks are the means around their 10% and 90% points. Its count includes its share of the bonds, so a formally empty shell has one too.", "Energies are from the Fermi level, and states are counted down to −12 eV, or −17 for La 5d. A shell may have gaps between its marks, so its centre is a mean and needn't be a level. Weight in a distant band can pull a mark far out, and the centre too.", "Densities of states are of both spins, and are converged to about 5%, except beside narrow peaks and in dips. Those at the Fermi level are averaged over about 0.1 eV, so beside a steep edge they take in its tail.", "The rest of the states lies in shells that aren't named, such as most elements' outer s, or in no orbital, as between the atoms. Most metals' empty p shells aren't projected on, so their neighbours' counts and shares take in part of that weight.", "The d shell of La is wide enough to take in part of the neighbours' states, so its weight in the filled states and at the Fermi level can be too high.", "The f shell of La is empty in the free atom, so its count is mixed in from other states, and its weight in the filled states and at the Fermi level depends much on the projection."], "values": {"filled_shells": {"La 5d": {"electrons_per_atom": 2.2, "centre_eV": -1.54, "lower_mark_eV": -3.2, "upper_mark_eV": -0.2}, "La 4f": {"electrons_per_atom": 0.2, "centre_eV": -1.65, "lower_mark_eV": -2.9, "upper_mark_eV": -0.2}, "Ru 4d": {"electrons_per_atom": 7.3, "centre_eV": -2.21, "lower_mark_eV": -2.8, "upper_mark_eV": -1.6}, "Ag 4d": {"electrons_per_atom": 9.8, "centre_eV": -4.84, "lower_mark_eV": -5.4, "upper_mark_eV": -4.4}}, "states_at_the_fermi_level_per_eV_per_atom": 0.97, "mean_states_per_eV_per_atom_in_ranges_from_the_fermi_level": {"−1.5 to 0 eV": 0.69, "−0.3 to 0 eV": 0.83, "0 to 0.3 eV": 1.1, "0 to 1.5 eV": 1.87}, "shares_at_the_fermi_level_percent": {"La 5d": 70, "La 4f": 6, "Ru 4d": 5, "Ag 4d": 1, "the rest": 17}, "states_at_the_fermi_level_per_eV_per_atom_of_its_element": {"La 5d": 1.07, "La 4f": 0.096, "Ru 4d": 0.28, "Ag 4d": 0.06}}, "structure": {"cell": {"a": 8.079, "b": 11.727, "c": 7.165}, "sites": [["La", "2a", 0, 0, 0], ["La", "4l", 0, 0.5, 0.2489], ["La", "8m", 0.25, 0.25, 0.2567], ["Ru", "4i", 0, 0.2993, 0], ["Ag", "4h", 0.1672, 0, 0.5]], "relaxed_in": "r²SCAN", "starting_structure": "a calculated one from the Alexandria database"}, "ground_state": {"method": "r²SCAN", "program": "our DFT code", "energy_above_hull_meV_per_atom": 101, "magnetic_order": "none"}, "notes_on_the_results": {"notes": ["Within 1.5 eV of the Fermi level the density of states, per eV and atom and averaged over about 0.1 eV, is highest (5.65) at +1.45 eV. Within 1.5 eV of the Fermi level it is lowest (0.26) at −1.35 eV."]}, "run_times": {"this_property": ["Our DFT code, r²SCAN single point with density of states (11 atoms, 180 k-points, 900-point k-mesh for the density of states): 50 s on 16 vCPUs (Intel Xeon)."]}}